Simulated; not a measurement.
{"formula": "HfFe6Al6", "space_group": "Immm", "property": "orbital make-up of the electronic states", "method": {"name": "r²SCAN, with Löwdin's projections of the states", "program": "our DFT code", "known_error": "In our tests on 61 crystals, our DFT code and VASP agreed within 0.05 eV on a centre and 1 point on a share nine times in ten, but another choice of orbitals often changes a share by 10 to 60% of itself, and typically moves a centre by 0.1 eV, or by 0.3 for an early metal's d and 0.7 for a metal's p."}, "notes": ["Our DFT code projects the states on free atoms' orbitals, made orthogonal by Löwdin's method, and our own script averages over energy, so counts and shares are approximate.", "A shell's centre is the mean energy of the middle 80% of its filled states, over all its element's atoms, and its marks are the means around their 10% and 90% points. Its count includes its share of the bonds, so a formally empty shell has one too.", "Energies are from the Fermi level, and states are counted down to −12 eV, or −17 for Hf 5d and Al 3p. A shell may have gaps between its marks, so its centre is a mean and needn't be a level. Weight in a distant band can pull a mark far out, and the centre too.", "Densities of states are of both spins, and are converged to about 5%, except beside narrow peaks and in dips. Those at the Fermi level are averaged over about 0.1 eV, so beside a steep edge they take in its tail.", "The rest of the states lies in shells that aren't named, such as most elements' outer s, or in no orbital, as between the atoms. Most metals' empty p shells aren't projected on, so their neighbours' counts and shares take in part of that weight.", "These states are calculated without spin–orbit coupling, which would split Hf 5d.", "The remaining notes are on the crystal's structure and ground state.", "r²SCAN can give a metal moments that are too large, or that the real one lacks, and can choose the wrong order."], "values": {"filled_shells": {"Hf 5d": {"electrons_per_atom": 3.2, "centre_eV": -2.52, "lower_mark_eV": -5.7, "upper_mark_eV": -0.6}, "Fe 3d": {"electrons_per_atom": 6.8, "centre_eV": -2.48, "lower_mark_eV": -4.4, "upper_mark_eV": -0.9}, "Al 3p": {"electrons_per_atom": 2.4, "centre_eV": -3.66, "lower_mark_eV": -7.6, "upper_mark_eV": -1.0}}, "states_at_the_fermi_level_per_eV_per_atom": 0.41, "mean_states_per_eV_per_atom_in_ranges_from_the_fermi_level": {"−1.5 to 0 eV": 0.71, "−0.3 to 0 eV": 0.44, "0 to 0.3 eV": 0.5, "0 to 1.5 eV": 0.56}, "shares_at_the_fermi_level_percent": {"Fe 3d": 67, "Al 3p": 17, "Hf 5d": 10, "the rest": 6}, "states_at_the_fermi_level_per_eV_per_atom_of_its_element": {"Hf 5d": 0.52, "Fe 3d": 0.6, "Al 3p": 0.15}}, "structure": {"cell": {"a": 4.912, "b": 8.469, "c": 8.497}, "sites": [["Hf", "2a", 0, 0, 0], ["Fe", "4h", 0, 0.2611, 0.5], ["Fe", "8k", 0.25, 0.25, 0.25], ["Al", "4g", 0, 0.3353, 0], ["Al", "4i", 0, 0, 0.3439], ["Al", "4j", 0.5, 0, 0.1857]], "relaxed_in": "r²SCAN", "starting_structure": "a calculated one from the Materials Project"}, "ground_state": {"method": "r²SCAN", "program": "our DFT code", "energy_above_hull_meV_per_atom": 0, "magnetic_order": "ferromagnetic"}, "notes_on_the_results": {"notes": ["Within 1.5 eV of the Fermi level the density of states, per eV and atom and averaged over about 0.1 eV, is highest (1.25) at −1.35 eV. Within 1.5 eV of the Fermi level it is lowest (0.33) at −0.40 eV."]}, "run_times": {"this_property": ["Our DFT code, r²SCAN single point with density of states (13 atoms, 8×8×8 k-mesh, 16×16×16 k-mesh for the density of states, spin-polarised): 1.9 min on 16 vCPUs (AMD EPYC)."]}}